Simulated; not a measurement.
{"formula": "Ti3IrSe6", "space_group": "R-3", "property": "Mössbauer parameters", "of": {"nucleus": "193Ir"}, "method": {"name": "r²SCAN", "program": "dft", "known_error": "These runs use's own PAW data, which differ from the ground state's."}, "notes": ["Spin–orbit coupling is left out, which can move the gradients at and beside Ir. In our tests it moved some heavy elements' by next to nothing, and Bi's in Bi₂Se₃ by over half."], "values": {"sites": {"Ir": {"isomer_shift_mm_per_s": -1.82, "quadrupole_splitting_mm_per_s": -0.05, "Vzz_1e21_V_per_m2": -0.3, "asymmetry": 0, "Vzz_axis": "along c"}}}, "structure": {"cell": {"a": 6.175, "c": 17.912}, "sites": [["Ti", "3a", 0, 0, 0], ["Ti", "6c", 0, 0, 0.3323], ["Ir", "3b", 0, 0, 0.5], ["Se", "18f", 0.0016, 0.3365, 0.5807]], "relaxed_in": "r²SCAN", "starting_structure": "a calculated one from the Open Quantum Materials Database"}, "ground_state": {"method": "r²SCAN", "program": "dft", "energy_above_hull_meV_per_atom": 96, "magnetic_order": "none", "kind_of_order_is_decided_in_this_method": false}, "notes_on_the_results": {"notes": ["The parameters are for atoms at rest. Velocities are for the γ ray of 73 keV. The splitting has the sign of eQVzz, for the ground level's tabulated quadrupole moment Q of +751 mb (Stone, IAEA, INDC(NDS)-0833, 2021).", "At Ir, a coarser mesh of k-points changes the quadrupole splitting by 0.01 mm/s.", "By Löwdin's projections in the DFT code, Ir's d orbitals hold 8.01 electrons, and dxy + dx²−y² − (dxz + dyz)/2 − dz² is +0.09, with z along the axis of Vzz. These counts move charge from anions to cations, so they compare only between sites with like neighbours, and to about 0.03 electron. A positive imbalance makes Vzz more positive, but uneven p orbitals, which aren't counted, often outweigh it.", "The isomer shift is against Ir metal, from the density at the nucleus by a straight line that is fitted to the measured shifts of 7 sites. So few sites make the known error itself unsure, and five of them are complex ions, which we calculated in salts of our own choice."]}, "run_times": {"this_property": ["r²SCAN single point with electric field gradients (10 atoms, 13×13×13 k-mesh): 71 s on 16 vCPUs (Intel Xeon).", "r²SCAN single point with electric field gradients on a coarser k-mesh as a check (10 atoms, 11×11×11 k-mesh): 99 s on 4 vCPUs (Intel Xeon).", "r²SCAN single point (10 atoms, 8×8×8 k-mesh): 14 s on 16 vCPUs (Intel Xeon).", "Together these used 29 vCPU-minutes."]}}